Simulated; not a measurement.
{"formula": "ZnMnS2", "space_group": "P3m1", "property": "surface energy and band edges", "of": {"face": "(1 1 -2 0)", "termination": "ZnMnS2, with ZnMnS2 at 1.91 Å beneath it as cut"}, "method": {"name": "r²SCAN on a slab, with HSE06 for the band edges that are marked so", "program": "dft", "known_error": "Magnets with a gap are untested, and on ten faces of other crystals ionisation energies were on average 0.8 eV too low in r²SCAN and 0.4 eV off in HSE06, and up to 1.7 and 1.1 too low."}, "notes": ["The slab was started in the crystal's magnetic order, and no other was tried at the face.", "The moments are sizes, for each element's outermost atoms, however deep those lie. Each is within a sphere whose radius is about 0.4 of its atom's shortest bond, so a change in that bond at the face changes the value by that alone.", "The cut breaks 4.7 Mn–S (2.39 Å) and 4.7 Zn–S (2.35 Å) bonds per nm², for the two new faces together.", "The slab's atoms weren't shaken in DFT, so any distortion that orders the orbitals at the face may have been missed. In our tests with a U on six faces whose ions have a choice of orbitals, shaking lowered two surface energies, by 12 and 23%.", "The slab is bare and stoichiometric. A learned potential (PET-OMat) chose its cut and starting positions, from which r²SCAN relaxed it, with its middle held. A reconstruction may have been missed.", "The remaining notes are on the crystal's structure and ground state.", "r²SCAN can choose the wrong magnetic order, or give one to a crystal that really has none."], "caution": "The crystal's structure or ground state is in some doubt; see the notes after the results.", "values": {"surface_energy_J_per_m2": 0.54, "ionisation_energy_eV": 5.97, "electron_affinity_eV": 3.58, "ionisation_energy_hse06_eV": 6.65, "electron_affinity_hse06_eV": 3.36, "gap_at_face_eV": 2.39, "tensile_surface_stress_averaged_over_directions_N_per_m": 0.2, "outer_atoms_move_out_from_slab_middle_A": {"Mn": -0.4, "S": {"least": 0.04, "greatest": 0.2}, "Zn": -0.47}, "moment_within_spheres_of_topmost_atoms_μB": {"Mn": 4.09}, "their_moment_within_spheres_in_the_crystal_μB": {"Mn": 4.11}}, "structure": {"cell": {"a": 3.851, "c": 6.393}, "sites": [["Zn", "1a", 0, 0, 0], ["Mn", "1b", "1/3", "2/3", 0.4988], ["S", "1a", 0, 0, 0.6338], ["S", "1b", "1/3", "2/3", 0.1204]], "relaxed_in": "r²SCAN", "starting_structure": "a calculated one from the Materials Project", "slab": {"atoms": 48, "thickness_A": 23.1, "surface_cell": {"a": 6.39, "b": 6.68, "gamma": 90.1}}}, "ground_state": {"method": "r²SCAN", "program": "dft", "energy_above_hull_meV_per_atom": 17, "magnetic_order": "antiferromagnetic"}, "notes_on_the_results": {"notes": ["Another cut of this face gives 0.57 J/m².", "The remaining notes are on the crystal's structure and ground state.", "A non-collinear magnetic order, of which none was calculated, is likely to be lower.", "In its magnetic order, a distortion strains the crystal by up to 0.2% and shifts atoms by up to 0.02 Å, which is averaged out in the structure that is given.", "Without a U, the gap in r²SCAN of a compound with moments on an open d shell can be several times too narrow."]}, "run_times": {"this_property": ["The learned potential PET-OMat, first guess at the structure, which DFT may not use (16 atoms): 10 s on 4 vCPUs (AMD EPYC).", "The learned potential PET-OMat, screening and relaxations of candidate slabs, 5 runs: from 35 s (at most 96 atoms, 1 face) to 8.4 min (at most 96 atoms, 11 faces) on 16 vCPUs (AMD EPYC), summing to 14 min.", "r²SCAN relaxation in a fixed cell, 6 runs (9 k-points, spin-polarised, cell with vacuum): from 30 s (32 atoms, 4 steps) to 71 s (48 atoms, 5 steps) on 16 vCPUs (AMD EPYC), summing to 4.4 min.", "r²SCAN single point, 17 runs (spin-polarised): from 9 s (16 atoms, 54 k-points) to 13 min (96 atoms, 30 k-points, cell with vacuum) on 16 vCPUs (AMD EPYC), summing to 31 min.", "r²SCAN single point, 4 runs (spin-polarised): from 18 s (16 atoms, 36 k-points) to 39 s (32 atoms, 4 k-points, cell with vacuum) on 4 vCPUs (AMD EPYC), summing to 1.8 min.", "r²SCAN single point with band energies, 3 runs (48 atoms, 12 k-points, bands at 20 k-points, spin-polarised, cell with vacuum): 1.7 to 1.9 min each on 16 vCPUs (AMD EPYC), summing to 5.3 min.", "r²SCAN single point with band energies (16 atoms, 24 k-points, bands at 1 k-point, spin-polarised): 16 s on 4 vCPUs (AMD EPYC).", "HSE06 single point with band energies (16 atoms, 24 k-points, bands at 2 k-points, spin-polarised): 63 s on 16 vCPUs (AMD EPYC).", "HSE06 single point, 3 runs (32 atoms, 4 k-points, spin-polarised, cell with vacuum): 39 to 60 s each on 16 vCPUs (AMD EPYC), summing to 2.6 min.", "Together these used 16 vCPU-hours.", "These runs were for 6 cuts of its faces together."]}}